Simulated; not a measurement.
{"formula": "Hg3O2(SO4)", "space_group": "P3_121", "property": "effective masses", "method": {"name": "r²SCAN+rVV10 without spin–orbit coupling or phonons, as the bare bands' conductivity masses, averaged over each edge's carriers at 300 K", "program": "The DFT code and BoltzTraP2 26.3.1"}, "notes": ["A carrier's mass is the harmonic mean over directions.", "The distance to the next band is the least at one k-point, among the states within 0.1 eV of the edge.", "Spin–orbit coupling on its heavy atoms can change the masses markedly."], "caution": "Some of these results are doubtful; see the notes after them.", "values": {"electron_mass_mₑ": 0.36, "electron_masses_by_direction_mₑ": {"in the ab plane": 0.32, "along c": 0.47}, "electron_density_of_states_mass_mₑ": 0.36, "effective_density_of_conduction_states_at_300_K_per_cm3": 5.4e+18, "conduction_bottom_at": "Γ", "distance_to_the_next_conduction_band_eV": 1.4, "hole_mass_mₑ": 2.2, "hole_masses_by_direction_mₑ": {"in the ab plane": 1.7, "along c": 6.3}, "hole_density_of_states_mass_mₑ": 4.2, "effective_density_of_valence_states_at_300_K_per_cm3": 2.2e+20, "valence_top_at": "L", "distance_to_the_next_valence_band_eV": 0.06}, "structure": {"cell": {"a": 7.06, "c": 10.008}, "sites": [["Hg", "3a", 0.2933, 0, "1/3"], ["Hg", "6c", 0.1916, 0.6843, 0.0173], ["S", "3a", 0.7711, 0, "1/3"], ["O", "6c", 0.0302, 0.1912, 0.9281], ["O", "6c", 0.1129, 0.7036, 0.7657], ["O", "6c", 0.1507, 0.6725, 0.285]], "relaxed_in": "r²SCAN+rVV10", "starting_structure": "a calculated one from the Materials Project"}, "ground_state": {"method": "r²SCAN+rVV10", "program": "dft", "energy_above_hull_meV_per_atom": 0, "magnetic_order": "none"}, "notes_on_the_results": {"notes": ["The gap of these bands, 1.02 eV, is well under HSE06's with spin–orbit coupling, 2.11, so their edges may be other states than the real ones, or have other shapes.", "The remaining notes are on the crystal's structure and ground state.", "At its size, the gap in r²SCAN+rVV10 is typically 20 to 40% too narrow, by our tests, and can be under half the real one."], "on_the_method": {"known_error": "These bands' gap is far from HSE06's, which our tests don't cover, and a light band's mass can then be off by a factor of two or more."}}, "run_times": {"this_property": ["r²SCAN+rVV10 single point with band energies, 6 runs (30 atoms, 36 k-points): from 11 s (bands at 19 k-points) to 1.8 min (bands at 320 k-points) on 16 vCPUs (AMD EPYC), summing to 5.2 min.", "BoltzTraP2, band interpolation and Boltzmann transport (30 atoms, 7 bands, 360 irreducible k-points): 10 s on 4 vCPUs (Intel Xeon).", "Together these used 84 vCPU-minutes."]}}